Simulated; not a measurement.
{"formula": "W3Mo4", "space_group": "I4/mmm", "property": "Bader charges", "method": {"name": "r²SCAN, with Bader's analysis of the density", "program": "our DFT code", "known_error": "In our tests on over 100 crystals, our DFT code's and VASP's mean charges of an element differed by 0.01 e in the median, and by about 0.3 e at most, in perchlorates, where our DFT code's match a calculation with all the electrons."}, "notes": ["A Bader charge is not an oxidation state: in a salt it's usually smaller, and in an alloy it also counts how the atoms share the space.", "Our own script averages the atoms' charges, and gives any maximum of the density on a bond between two like atoms of a non-metal or metalloid to those atoms.", "Electrons between the atoms, as in an electride, count as an atom's unless the density has a maximum there.", "The values leave out spin–orbit coupling."], "structure": {"cell": {"a": 3.159, "c": 22.124}, "sites": [["W", "2a", 0, 0, 0], ["W", "4e", 0, 0, 0.2859], ["Mo", "4e", 0, 0, 0.1426], ["Mo", "4e", 0, 0, 0.4286]], "relaxed_in": "r²SCAN", "starting_structure": "a calculated one from the Alexandria database"}, "values": {"mean_charges_e": {"W": -0.08, "Mo": 0.06}, "mean_basin_volumes_Å3": {"W": 16.4, "Mo": 15.3}}, "ground_state": {"method": "r²SCAN", "program": "our DFT code", "energy_above_hull_meV_per_atom": 6, "magnetic_order": "none"}, "run_times": {"this_property": ["Our DFT code, r²SCAN single point with Bader charges (7 atoms, 1,024 k-points): 35 s on 4 vCPUs (AMD EPYC)."]}}